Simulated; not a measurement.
{"formula": "Cu2P8Se3I2", "space_group": "Pbcm", "property": "electric field gradients and quadrupole couplings", "method": {"name": "r²SCAN+rVV10", "program": "dft", "known_error": "In our tests on 74 crystals, 83 quadrupole couplings of various elements lay typically 10% from the measured ones, and within 25% four times in five, though small ones can be far off."}, "notes": ["The gradients are for atoms at rest. Vzz is the tensor's principal value of largest size. A coupling is the size of eQVzz/h, for the isotope's tabulated quadrupole moment Q (Stone, IAEA, INDC(NDS)-0833, 2021). A site's number counts its element's sites in the structure's order.", "Spin–orbit coupling is left out, which can move the gradients at and beside I. In our tests it moved some heavy elements' by next to nothing, and Bi's in Bi₂Se₃ by over half.", "The remaining notes are on the crystal's structure and ground state.", "r²SCAN+rVV10 puts Cu's and Ag's filled d levels too high, so such a compound's gap is typically 0.6 to 1.1 eV too narrow, and can close."], "structure": {"cell": {"a": 9.112, "b": 12.362, "c": 13.79}, "sites": [["Cu", "4d", 0.0049, 0.1259, 0.25], ["Cu", "4d", 0.1935, 0.4183, 0.25], ["P", "8e", 0.0757, 0.1932, 0.108], ["P", "8e", 0.1856, 0.0689, 0.0191], ["P", "8e", 0.2362, 0.1676, 0.6126], ["P", "8e", 0.4523, 0.2448, 0.5798], ["Se", "4c", 0.9044, 0.25, 0], ["Se", "8e", 0.3986, 0.0786, 0.1065], ["I", "4d", 0.0998, 0.9233, 0.25], ["I", "4d", 0.281, 0.6173, 0.25]], "relaxed_in": "r²SCAN+rVV10", "starting_structure": "a calculated one from the Materials Project"}, "values": {"sites": {"Cu1": {"Vzz_1e21_V_per_m2": 2.19, "asymmetry": 0.63, "Vzz_axis": "at 68° to its shortest bond (to P)", "isotope": "63Cu", "quadrupole_coupling_size_MHz": 11.7, "highest_NQR_line_MHz": 6.2}, "Cu2": {"Vzz_1e21_V_per_m2": 2.46, "asymmetry": 0.73, "Vzz_axis": "at 73° to its shortest bond (to P)", "isotope": "63Cu", "quadrupole_coupling_size_MHz": 13.1, "highest_NQR_line_MHz": 7.1}, "P1": {"Vzz_1e21_V_per_m2": -10.0, "asymmetry": 0.37}, "P2": {"Vzz_1e21_V_per_m2": -9.58, "asymmetry": 0.36}, "P3": {"Vzz_1e21_V_per_m2": -8.72, "asymmetry": 0.09}, "P4": {"Vzz_1e21_V_per_m2": -10.7, "asymmetry": 0.31}, "Se1": {"Vzz_1e21_V_per_m2": -52.2, "asymmetry": 0.4}, "Se2": {"Vzz_1e21_V_per_m2": -50.8, "asymmetry": 0.54}, "I1": {"Vzz_1e21_V_per_m2": -24.6, "asymmetry": 0.49, "isotope": "127I", "quadrupole_coupling_size_MHz": 409, "highest_NQR_line_MHz": 118}, "I2": {"Vzz_1e21_V_per_m2": -23.2, "asymmetry": 0.72, "isotope": "127I", "quadrupole_coupling_size_MHz": 385, "highest_NQR_line_MHz": 107}}}, "ground_state": {"method": "r²SCAN+rVV10", "program": "dft", "energy_above_hull_meV_per_atom": 0, "magnetic_order": "none"}, "notes_on_the_results": {"notes": ["By Löwdin's projections, Cu1's d orbitals hold 9.77 electrons, and dxy + dx²−y² − (dxz + dyz)/2 − dz² is −0.01, with z along the axis of Vzz; Cu2's d orbitals hold 9.77 electrons, and dxy + dx²−y² − (dxz + dyz)/2 − dz² is −0.03, with z along the axis of Vzz. These counts move charge from anions to cations, so they compare only between sites with like neighbours, and to about 0.03 electron. A positive imbalance makes Vzz more positive, but uneven p orbitals, which aren't counted, often outweigh it."]}, "run_times": {"this_property": ["r²SCAN+rVV10 single point with electric field gradients (60 atoms, 24 k-points): 62 s on 16 vCPUs (Intel Xeon).", "r²SCAN+rVV10 single point (60 atoms, 24 k-points): 2.7 min on 16 vCPUs (Intel Xeon).", "Together these used 59 vCPU-minutes."]}}